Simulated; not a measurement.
{"formula": "Cs2SiAs2", "space_group": "Ibam", "property": "Seebeck coefficient against doping and temperature", "of": {"carriers": "holes"}, "method": {"name": "Boltzmann equation at a constant relaxation time, on HSE06's bands with spin–orbit coupling, as our own script fitted them to its levels and r²SCAN's", "program": "The DFT code and BoltzTraP2 26.3.1", "known_error": "In our only tests with gaps over 1 eV in r²SCAN, on three oxides and TiCoSb, whose gaps reach 2.2 eV, it fell short of all 14 measured coefficients, typically by a third."}, "notes": ["BoltzTraP2 interpolated the bands from 334 k-points that symmetry leaves distinct, and misses further points near the edges by about 1 meV.", "Each mass is that of one parabolic band with as many holes and the same conductivity or Seebeck coefficient.", "The values without an axis are for grains of all orientations side by side.", "While one sign of carrier conducts, the coefficient depends on how the relaxation time changes with energy, and not on its length. The second set of values has scattering in proportion to the density of states, which in doped crystals missed measurements by more, nearly always falling short, and sometimes had the wrong sign.", "The highest power factor is sought among the dopings of 10¹⁷ to 10²¹ per cm³ that give the coefficient the carriers' own sign, and leave the Fermi level within 0.5 eV of the gap.", "Doping only moves the Fermi level in the static crystal's bands, which is crude at 10²¹ per cm³. Phonon drag and polarons are left out, and whether the crystal can be so doped or so heated isn't calculated.", "The remaining notes are on the crystal's structure and ground state.", "The gap in r²SCAN+rVV10 is typically 20 to 30% too narrow, by our tests."], "caution": "Some of these results are doubtful; see the notes after them.", "structure": {"cell": {"a": 7.54, "b": 14.451, "c": 6.415}, "sites": [["Cs", "8j", 0.163, 0.3531, 0], ["Si", "4a", 0, 0, 0.25], ["As", "8j", 0.1564, 0.0911, 0]], "relaxed_in": "r²SCAN+rVV10", "starting_structure": "a measured one from the Crystallography Open Database"}, "values": {"net_doping_per_cm3": [1e+18, 1e+19, 1e+20, 1e+21], "seebeck_coefficient_microvolt_per_K": {"300 K": [476, 281, 115, 41], "600 K": [580, 383, 199, 66], "900 K": [640, 443, 251, 86]}, "seebeck_coefficient_with_scattering_by_density_of_states_microvolt_per_K": {"300 K": [417, 225, 67, 29], "600 K": [509, 312, 129, 41], "900 K": [568, 371, 182, 50]}, "seebeck_coefficient_by_axis_microvolt_per_K": {"a": {"300 K": [470, 275, 105, -17], "600 K": [553, 355, 165, 10], "900 K": [601, 403, 209, 60]}, "b": {"300 K": [473, 278, 108, -21], "600 K": [555, 358, 167, -9], "900 K": [597, 398, 203, 15]}, "c": {"300 K": [479, 284, 121, 54], "600 K": [594, 398, 216, 79], "900 K": [659, 461, 270, 96]}}, "conductivity_over_relaxation_time_1e18_per_ohm_m_s": {"300 K": [0.035, 0.34, 3.1, 20], "600 K": [0.03, 0.29, 2.8, 19], "900 K": [0.025, 0.25, 2.4, 17]}, "conductivity_over_relaxation_time_by_axis_1e18_per_ohm_m_s": {"a": {"300 K": [0.019, 0.18, 1.6, 4.6], "600 K": [0.014, 0.14, 1.2, 4.2], "900 K": [0.01, 0.1, 0.92, 4.1]}, "b": {"300 K": [0.023, 0.23, 2.0, 6.1], "600 K": [0.018, 0.18, 1.6, 5.4], "900 K": [0.013, 0.13, 1.1, 4.6]}, "c": {"300 K": [0.062, 0.62, 5.8, 50], "600 K": [0.057, 0.56, 5.5, 47], "900 K": [0.052, 0.52, 5.1, 43]}}, "undoped_seebeck_coefficient_microvolt_per_K": {"900 K": -119}, "undoped_seebeck_coefficient_with_scattering_by_density_of_states_microvolt_per_K": {"900 K": 576}, "undoped_seebeck_coefficient_by_axis_microvolt_per_K": {"a": {"900 K": -381}, "b": {"900 K": -21}, "c": {"900 K": -72}}, "undoped_conductivity_over_relaxation_time_1e18_per_ohm_m_s": {"900 K": 0.00017}, "undoped_conductivity_over_relaxation_time_by_axis_1e18_per_ohm_m_s": {"a": {"900 K": 8.9e-05}, "b": {"900 K": 7.9e-05}, "c": {"900 K": 0.00033}}, "undoped_carriers_of_each_sign_per_cm3": {"900 K": 3200000000000000.0}, "fermi_level_below_the_valence_band_top_eV": {"300 K": [-0.08, -0.01, 0.08, 0.27], "600 K": [-0.22, -0.1, 0.04, 0.27], "900 K": [-0.39, -0.21, -0.02, 0.25]}, "conductivity_mass_in_electron_masses": {"300 K": [0.81, 0.82, 0.89, 1.4], "600 K": [0.95, 0.96, 1.0, 1.5], "900 K": [1.1, 1.1, 1.2, 1.6]}, "seebeck_mass_in_electron_masses": {"300 K": [0.87, 0.88, 0.92, 1.4], "600 K": [0.98, 0.98, 1.0, 1.1], "900 K": [1.0, 1.0, 1.1, 1.0]}, "highest_power_factor_over_relaxation_time_1e10_W_per_m_K2_s": {"300 K": 4.2, "600 K": 12, "900 K": 19}, "doping_at_that_power_factor_per_cm3": {"300 K": 8e+19, "600 K": 3e+20, "900 K": 3e+20}, "seebeck_coefficient_at_that_power_factor_microvolt_per_K": {"300 K": 129, "600 K": 131, "900 K": 162}, "gap_of_these_bands_eV": 1.78}, "ground_state": {"method": "r²SCAN+rVV10", "program": "dft", "energy_above_hull_meV_per_atom": 0, "magnetic_order": "none"}, "notes_on_the_results": {"notes": ["The bands are r²SCAN's, corrected by a fit to HSE06's own levels at 48 k-points. Near the edges the fit misses a point that is left out of it by about 13 meV, on average.", "The bands have a gap of 1.78 eV, against a gap of 1.43 eV in r²SCAN with spin–orbit coupling.", "Within 0.3 eV of their top, the valence bands have maxima at the zone-boundary point k = (0, 1, 0) (one valley). Here k is in the reciprocal axes of the conventional cell. Near the conduction band's bottom the fit misses one of HSE06's own levels by 27 meV. Valleys with a barrier of under 15 meV between them count as one.", "The undoped values hang on the gap, and the coefficient above all on the assumption that electrons and holes have the same relaxation time. At 900 K the two sets disagree even in its sign, so the bands alone don't settle it. At 900 K they hold only for a perfect crystal, since a real one's defects can outnumber so few carriers. At 900 K the coefficient can be tens of μV/K off, since the sums count no state over 18 kT from the Fermi level. At 300 and 600 K the gap is too wide for the sums to give them."]}, "run_times": {"this_property": ["r²SCAN single point, 2 runs (10 atoms): 6 s (32 k-points) and 13 s (120 k-points) on 4 vCPUs (AMD EPYC).", "r²SCAN single point with band energies, 2 runs (10 atoms, 32 k-points): 18 s (bands at 38 k-points) and 20 s (bands at 61 k-points) on 4 vCPUs (AMD EPYC).", "r²SCAN+SOC single point with band energies, 7 runs (10 atoms, 32 k-points): from 8 s (bands at 6 k-points) to 35 s (bands at 79 k-points) on 16 vCPUs (AMD EPYC), summing to 2.7 min.", "Gaussian-process model of a hybrid's correction to the bands, 4 runs: 1 to 2 s each on 4 vCPUs (AMD EPYC), summing to 6 s.", "HSE06+SOC single point with band energies, 3 runs (10 atoms, 16 k-points, light settings): from 67 s to 99 s (both of those: bands at 12 k-points) on 16 vCPUs (AMD EPYC), summing to 4.3 min.", "BoltzTraP2, band interpolation and Boltzmann transport (10 atoms, 9 bands, 334 irreducible k-points): 4 s on 4 vCPUs (AMD EPYC).", "BoltzTraP2, band interpolation and search for valleys (10 atoms, 9 bands, 334 irreducible k-points): 2 s on 4 vCPUs (AMD EPYC).", "Together these used 2.0 vCPU-hours."]}}